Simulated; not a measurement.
{"formula": "C7H14O2Cl2", "space_group": "P1", "property": "relaxed structure and formation energy", "method": {"name": "r²SCAN+rVV10", "program": "dft", "known_error": "On molecular and organic crystals with hydrogen in our tests, none with a Hubbard U, it put 14 formation energies 0.1 eV per atom below their measured enthalpies, and made volumes 5% too small, on average. Its competing phases and elements may have used any of our builds. Put on one zero, their energies agreed within 0.13 meV per atom in nine of ten, but about one magnetic run in fifty ended in another state."}, "notes": ["The hull is built from a list of measured and predicted phases of these elements, in the same method. Most of those were relaxed by a learned potential and then loosely by DFT, which in a few left the potential's cell as it was.", "The formation energy leaves out zero-point energy, which matters with so much hydrogen.", "The cohesive energy is relative to free atoms, and not to free molecules.", "An organic compound can lie far above the hull and still keep, since its bonds change only over high barriers.", "A label such as C1 counts that element's sites, in the structure's order.", "The formation energy is relative to graphite, H₂ molecules, O₂ molecules and Cl₂ molecules.", "Our list of phases has no other structure of this formula, so none was compared.", "In a crystal of molecules, the gap in r²SCAN+rVV10 was typically 35 to 45% narrower than by G₀W₀ in our tests."], "values": {"formation_energy_eV_per_atom": -0.359, "energy_above_hull_meV_per_atom": 132, "cohesive_energy_eV_per_atom": 4.16, "band_gap_eV": 5.32, "gap_is_direct": false, "least_direct_gap_eV": 5.37, "density_g_per_cm3": 1.43, "volume_Å3_per_atom": 9.31, "magnetic_order": "none", "dimensions_of_bonding": 0, "is_polar": true, "nearest_neighbours_Å": {"H–O": 0.98, "C–H": 1.09, "C–Cl": 1.82}, "neighbours": {"C1 and C7": "2 H at 1.09 to 1.10 Å (108 to 109° apart), 1 O at 1.42 Å and 1 C at 1.51 Å (O–C–C 113°)", "C2 and C6": "1 H at 1.09 Å, 2 C at 1.51 Å (C–C–C 113°) and 1 Cl at 1.82 to 1.83 Å", "C3, C4 and C5": "2 H at 1.10 Å (107° apart) and 2 C at 1.51 to 1.52 Å (C–C–C 112 to 114°)", "H1, H2, H3, H4, H5, H6, H8, H9, H10, H12, H13 and H14": "1 C at 1.09 to 1.10 Å", "H7 and H11": "1 O at 0.98 Å, facing 1 O at 1.73 to 1.74 Å (O–H···O 167 to 171°)", "O1 and O2": "1 H at 0.98 Å and 1 C at 1.42 Å", "Cl1 and Cl2": "1 C at 1.82 to 1.83 Å"}, "lowest_mixture_of_other_formulas": [{"formula": "CH4", "space_group": "I-43m", "share_of_atoms": 0.4, "formation_energy_eV_per_atom": -0.258, "structure_is_from": "the Materials Project"}, {"formula": "(H3O)Cl", "space_group": "R3m", "share_of_atoms": 0.4, "formation_energy_eV_per_atom": -0.969, "structure_is_from": "the Materials Project"}, {"formula": "C", "share_of_atoms": 0.2}], "energy_above_that_mixture_meV_per_atom": 132}, "measured": ["Measured at 173 K: a = 5.014 Å, b = 5.395 Å, c = 9.308 Å, α = 84.82°, β = 82.48° and γ = 80.66° (Swatschek et al., The Journal of organic chemistry, 2014; COD 4029008). The relaxed volume is 5.3% smaller. In the measured cell, the relaxed fractional coordinates put every atom but H within 0.21 Å of its measured place, and every H within 0.30 Å. A measured place of H is often rough, above all where it was found with X-rays, which hardly see H and put it too near the atom that it is bonded to.", "Measured: volume 9.83 Å³/atom (173 K, diffraction)."], "structure": {"cell": {"a": 4.953, "b": 5.116, "c": 9.353, "alpha": 84.75, "beta": 81.39, "gamma": 84.91}, "sites": [["C", "1a", 0, 0, 0], ["C", "1a", -0.004, 0.752, 0.9241], ["C", "1a", 0.0878, 0.7878, 0.7621], ["C", "1a", 0.1437, 0.5294, 0.6904], ["C", "1a", 0.2196, 0.5711, 0.5265], ["C", "1a", 0.3085, 0.3187, 0.454], ["C", "1a", 0.342, 0.3577, 0.2903], ["H", "1a", 0.0409, 0.662, 0.4788], ["H", "1a", 0.1164, 0.5907, 0.9754], ["H", "1a", 0.1701, 0.1652, 0.4932], ["H", "1a", 0.1476, 0.4491, 0.2597], ["H", "1a", 0.2056, 0.0693, 0.9702], ["H", "1a", 0.2761, 0.8911, 0.7451], ["H", "1a", 0.2469, 0.0423, 0.2108], ["H", "1a", 0.3109, 0.4132, 0.7367], ["H", "1a", 0.3823, 0.7063, 0.4981], ["H", "1a", 0.5003, 0.4937, 0.2515], ["H", "1a", 0.758, 0.0028, 0.1871], ["H", "1a", 0.8515, 0.1516, 0.9621], ["H", "1a", 0.9326, 0.9163, 0.7125], ["H", "1a", 0.9628, 0.4159, 0.7148], ["O", "1a", 0.4159, 0.1198, 0.2228], ["O", "1a", 0.9524, 0.9555, 0.1534], ["Cl", "1a", 0.636, 0.1802, 0.5067], ["Cl", "1a", 0.6484, 0.6466, 0.9581]], "relaxed_in": "r²SCAN+rVV10", "before_relaxation": {"source": "a measured one from the Crystallography Open Database", "space_group": "P1", "cell": {"a": 5.014, "b": 5.395, "c": 9.308, "alpha": 84.82, "beta": 82.48, "gamma": 80.66}, "sites": [["C", "1a", 0, 0, 0], ["C", "1a", 0.0133, 0.7543, 0.9318], ["C", "1a", 0.0886, 0.7785, 0.7688], ["C", "1a", 0.1464, 0.5304, 0.6975], ["C", "1a", 0.2163, 0.5667, 0.5333], ["C", "1a", 0.2998, 0.3233, 0.4591], ["C", "1a", 0.3342, 0.3649, 0.2953], ["H", "1a", 0.056, 0.6636, 0.4913], ["H", "1a", 0.1533, 0.6262, 0.9752], ["H", "1a", 0.1568, 0.2132, 0.4888], ["H", "1a", 0.16, 0.4516, 0.2634], ["H", "1a", 0.1709, 0.0692, 0.9676], ["H", "1a", 0.2519, 0.8631, 0.7474], ["H", "1a", 0.2852, 0.0779, 0.2243], ["H", "1a", 0.3001, 0.4214, 0.7392], ["H", "1a", 0.3665, 0.6681, 0.5123], ["H", "1a", 0.4729, 0.4767, 0.2656], ["H", "1a", 0.8082, 0.0109, 0.1763], ["H", "1a", 0.848, 0.1219, 0.9655], ["H", "1a", 0.938, 0.8879, 0.7247], ["H", "1a", 0.9846, 0.4438, 0.7191], ["O", "1a", 0.4135, 0.1394, 0.2247], ["O", "1a", 0.9621, 0.9739, 0.1543], ["Cl", "1a", 0.6196, 0.1615, 0.515], ["Cl", "1a", 0.6855, 0.6499, 0.9742]]}}, "notes_on_the_results": {"notes": ["DFT reaches this structure both by itself and after a learned potential has taken the relaxation's first steps. No distortion of lower symmetry was looked for, except any that an order of spins or orbitals brings, so the crystal may be unstable against one.", "Its volume ends 5% smaller than in the measured structure from which it began. The calculation leaves out thermal and zero-point expansion.", "The strongest bonds, judged by their lengths, form separate C₇H₁₄O₂Cl₂ groups, and the shortest contact between those is H–O at 1.73 Å. Between atoms other than H it is O–O at 2.70 Å.", "No moments survive from a start with parallel spins.", "The band gap is indirect, from the zone-boundary point k = (0, 0.5, 0) to the zone-boundary point k = (0.5, 0.5, 0). The least direct gap lies at the zone-boundary point k = (0.5, 0.5, 0). Here k is in the reciprocal axes of the conventional cell."]}, "run_times": {"relaxation_and_ground_state": ["The learned potential PET-MAD, first guess at the structure, which DFT may not use (25 atoms): 18 s on 4 vCPUs (AMD EPYC).", "r²SCAN+rVV10 single point, 2 runs (25 atoms, 40 k-points, spin-polarised): 10 to 12 s each on 16 vCPUs (AMD EPYC).", "r²SCAN+rVV10 relaxation, 5 runs (25 atoms): from 7 s (32 k-points, 2 steps) to 17 s (40 k-points, 11 steps) on 16 vCPUs (AMD EPYC), summing to 58 s.", "r²SCAN+rVV10 single point with band energies, 3 runs (25 atoms, 40 k-points): from 9 s (bands at 30 k-points) to 10 s (bands at 61 k-points) on 16 vCPUs (AMD EPYC), summing to 29 s.", "Together these used 30 vCPU-minutes."]}}